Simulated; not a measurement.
{"formula": "NbCoNi6", "space_group": "C2/m", "property": "orbital make-up of the electronic states", "method": {"name": "r²SCAN, with Löwdin's projections of the states", "program": "our DFT code", "known_error": "In our tests on 61 crystals, our DFT code and VASP agreed within 0.05 eV on a centre and 1 point on a share nine times in ten, but another choice of orbitals often changes a share by 10 to 60% of itself, and typically moves a centre by 0.1 eV, or by 0.3 for an early metal's d and 0.7 for a metal's p."}, "notes": ["Our DFT code projects the states on free atoms' orbitals, made orthogonal by Löwdin's method, and our own script averages over energy, so counts and shares are approximate.", "A shell's centre is the mean energy of the middle 80% of its filled states, over all its element's atoms, and its marks are the means around their 10% and 90% points. Its count includes its share of the bonds, so a formally empty shell has one too.", "Energies are from the Fermi level, and states are counted down to −12 eV, or −17 for Nb 4d. A shell may have gaps between its marks, so its centre is a mean and needn't be a level. Weight in a distant band can pull a mark far out, and the centre too.", "Densities of states are of both spins, and are converged to about 5%, except beside narrow peaks and in dips. Those at the Fermi level are averaged over about 0.1 eV, so beside a steep edge they take in its tail.", "The rest of the states lies in shells that aren't named, such as most elements' outer s, or in no orbital, as between the atoms. Most metals' empty p shells aren't projected on, so their neighbours' counts and shares take in part of that weight.", "The remaining notes are on the crystal's structure and ground state.", "r²SCAN puts the magnetic metals Cr, Fe and Co too low in energy beside many of their compounds, so one that has been made can seem unstable, most of all where that element is among its competing phases.", "r²SCAN can give a metal moments that are too large, or that the real one lacks, and can choose the wrong order."], "caution": "The crystal's structure or ground state is in some doubt; see the notes after the results.", "values": {"filled_shells": {"Nb 4d": {"electrons_per_atom": 4.4, "centre_eV": -3.43, "lower_mark_eV": -5.3, "upper_mark_eV": -1.0}, "Co 3d": {"electrons_per_atom": 7.6, "centre_eV": -3.2, "lower_mark_eV": -5.0, "upper_mark_eV": -1.0}, "Ni 3d": {"electrons_per_atom": 8.8, "centre_eV": -2.19, "lower_mark_eV": -4.1, "upper_mark_eV": -0.7}}, "states_at_the_fermi_level_per_eV_per_atom": 0.8, "mean_states_per_eV_per_atom_in_ranges_from_the_fermi_level": {"−1.5 to 0 eV": 1.63, "−0.3 to 0 eV": 0.84, "0 to 0.3 eV": 0.88, "0 to 1.5 eV": 0.75}, "shares_at_the_fermi_level_percent": {"Ni 3d": 66, "Co 3d": 14, "Nb 4d": 9, "the rest": 11}, "states_at_the_fermi_level_per_eV_per_atom_of_its_element": {"Nb 4d": 0.57, "Co 3d": 0.88, "Ni 3d": 0.71}}, "structure": {"cell": {"a": 7.956, "b": 3.563, "c": 7.166, "beta": 116.46}, "sites": [["Nb", "2a", 0, 0, 0], ["Co", "2c", 0, 0, 0.5], ["Ni", "4i", 0.2459, 0, 0.8631], ["Ni", "4i", 0.2535, 0, 0.3843], ["Ni", "4i", 0.4978, 0, 0.2537]], "relaxed_in": "r²SCAN", "starting_structure": "a calculated one from the Alexandria database"}, "ground_state": {"method": "r²SCAN", "program": "our DFT code", "energy_above_hull_meV_per_atom": 59, "magnetic_order": "ferromagnetic", "kind_of_order_is_decided_in_this_method": false}, "notes_on_the_results": {"notes": ["Within 1.5 eV of the Fermi level the density of states, per eV and atom and averaged over about 0.1 eV, is highest (2.47) at the lower end of that range. Within 1.5 eV of the Fermi level it is lowest (0.54) at +1.20 eV.", "The remaining notes are on the crystal's structure and ground state.", "The magnetic order is undecided, since the lowest states are too close to rank with confidence."]}, "run_times": {"this_property": ["Our DFT code, r²SCAN single point with density of states (8 atoms, 11×11×11 k-mesh, 21×21×21 k-mesh for the density of states, spin-polarised): 5.4 min on 16 vCPUs (Intel Xeon)."]}}